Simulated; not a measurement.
{"formula": "YAgO2", "space_group": "Pnma", "property": "spin–orbit splittings at the band edges", "method": {"name": "r²SCAN with spin–orbit coupling", "program": "dft", "known_error": "In our tests on 11 semiconductors with no atom heavier than tellurium, r²SCAN's split-off energies were typically 5% under the measured ones (in Carrier and Wei, arXiv:cond-mat/0403409), while its gaps are usually too narrow, and its spin splittings have had only one test against measurement (Sakano et al., arXiv:1205.3005)."}, "notes": ["The bands, and so the gap, were made self-consistent with spin–orbit coupling, with no atom moved.", "The crystal has an inversion, which with time reversal keeps every level twofold, so no band's spins are split.", "The remaining notes are on the crystal's structure and ground state.", "r²SCAN puts Cu's and Ag's filled d levels too high, so such a compound's gap is typically 0.8 to 1.5 eV too narrow, and can close."], "caution": "The crystal's structure or ground state is in some doubt; see the notes after the results.", "structure": {"cell": {"a": 11.474, "b": 3.489, "c": 5.882}, "sites": [["Ag", "4c", 0.096, 0.25, 0.0034], ["Y", "4c", 0.3615, 0.25, 0.0006], ["O", "4c", 0.0437, 0.25, 0.6627], ["O", "4c", 0.214, 0.25, 0.2825]], "relaxed_in": "r²SCAN", "starting_structure": "a calculated one from the Open Quantum Materials Database"}, "values": {"r²SCAN_gap_without_the_coupling_eV": 2.09, "r²SCAN_gap_with_the_coupling_eV": 2.09, "valence_top_at": "Γ", "conduction_bottom_at": "Γ", "valence_spin_splitting_meV": 0, "valence_spin_splitting_coefficient_α_eV_Å": 0, "conduction_spin_splitting_meV": 0, "conduction_spin_splitting_coefficient_α_eV_Å": 0}, "ground_state": {"method": "r²SCAN", "program": "dft", "energy_above_hull_meV_per_atom": 57, "magnetic_order": "none"}, "notes_on_the_results": {"notes": ["Without the coupling, neither edge is a threefold level that lies clear of the other bands, so no split-off energy is given.", "The remaining notes are on the crystal's structure and ground state.", "The crystal's relaxation began in space group P2_12_12_1 with 16 atoms in the primitive cell, and ended within 0.03 Å of the higher symmetry of space group Pnma.", "The crystal lies 57 meV per atom above another structure of this formula, one from the Materials Project in space group P6_3/mmc."]}, "run_times": {"this_property": ["r²SCAN+SOC single point with band energies (16 atoms, 48 k-points, with a search for the band edges over many further k-points): 15 s on 16 vCPUs (AMD EPYC)."]}}